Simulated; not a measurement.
{"formula": "Sr2FeSnO6", "space_group": "P4/mmm", "property": "Mössbauer parameters", "of": {"nucleus": "119Sn"}, "method": {"name": "r²SCAN", "program": "dft", "known_error": "In our tests its isomer shifts missed 27 measured ones by 0.12 mm/s on average, and its splittings were typically a quarter off, and too large for tin(II)."}, "notes": ["The parameters are for atoms at rest. Velocities are for the γ ray of 23.87 keV. They are calculated without the U, on the structure and in the magnetic order that r²SCAN+U gave. The splitting has the sign of eQVzz, for the excited level's tabulated quadrupole moment Q of −132 mb (Stone, IAEA, INDC(NDS)-0833, 2021).", "The hyperfine field rests on the calculated magnetic order, leaves out its orbital and dipolar parts, and isn't given as a value. At Sb in Pd₂MnSb it was 15% too large (Phys. Rev. C 13, OSTI 7362589).", "The isomer shift is against CaSnO₃ or SnO₂, from the density at the nucleus by a straight line that is fitted to the measured shifts of 27 sites. How well it ranks similar crystals hasn't been tested.", "Spin–orbit coupling is left out, which can move the gradients at and beside Sn. In our tests it moved some heavy elements' by next to nothing, and Bi's in Bi₂Se₃ by over half.", "The gradients are those of the magnetic state, whose order, uneven filling of the orbitals or slight distortion can give a site a gradient or an asymmetry that the structure's symmetry forbids.", "The remaining notes are on the crystal's structure and ground state.", "r²SCAN+U can choose the wrong magnetic order, or give one to a crystal that really has none."], "caution": "The crystal's structure or ground state is in some doubt; see the notes after the results.", "structure": {"cell": {"a": 3.98, "c": 7.866}, "sites": [["Sr", "2g", 0, 0, 0.2345], ["Fe", "1c", 0.5, 0.5, 0], ["Sn", "1d", 0.5, 0.5, 0.5], ["O", "2e", 0, 0.5, 0.5], ["O", "2f", 0, 0.5, 0], ["O", "2h", 0.5, 0.5, 0.2382]], "relaxed_in": "r²SCAN+U (U = 2.5 eV on Fe)", "starting_structure": "a calculated one from the Materials Project"}, "values": {"sites": {"Sn": {"isomer_shift_mm_per_s": -0.05, "quadrupole_splitting_mm_per_s": -0.69, "Vzz_1e21_V_per_m2": 8.34, "asymmetry": 0, "Vzz_axis": "along c (towards a neighbouring O)", "contact_hyperfine_field_T": null}}}, "ground_state": {"method": "r²SCAN+U", "program": "dft", "energy_above_hull_meV_per_atom": 42, "magnetic_order": "ferromagnetic", "kind_of_order_is_decided_in_this_method": false}, "notes_on_the_results": {"notes": ["At Sn the calculation gives a contact hyperfine field of +23.4 T, counted as positive along the crystal's net spin moment.", "By Löwdin's projections, Sn's valence shell holds 0.71 s and 1.51 p electrons, of which the p orbital along the axis of Vzz holds 0.50 electrons, and the two across it 0.51 each on average. These counts move charge from anions to cations, so they compare only between sites with like neighbours, and to about 0.03 electron. In our tests an imbalance of under 0.2 electron followed the gradient poorly. In a few test crystals an s electron was worth about +3.6 mm/s of shift, and a p electron −0.4.", "The remaining notes are on the crystal's structure and ground state.", "The magnetic order is undecided, since the lowest states are too close to rank with confidence.", "The Fe ions lie on a symmetry axis and, by a rough count from the net moment, may have their d level partly filled, and no run started from a Jahn–Teller distortion that alternates from ion to ion. So r²SCAN+U could have missed a gap that needs such a distortion, or an order of the orbitals or charges.", "The electrons with a U may settle in several states, and this is the lowest that a search found in this cell.", "The crystal comes out as a metal with its U, which suits insulators: a U favours moments, and an order of charges or orbitals that would open a gap can be missed."]}, "run_times": {"this_property": ["r²SCAN single point (10 atoms, 64 k-points, spin-polarised): 16 s on 4 vCPUs (Intel Xeon).", "r²SCAN single point, 2 runs (10 atoms, 810 k-points, spin-polarised): 13 to 17 s each on 16 vCPUs.", "r²SCAN single point with electric field gradients, 2 runs (10 atoms, spin-polarised): 29 s (3,150 k-points) and 33 s (1,536 k-points) on 16 vCPUs (AMD EPYC).", "Together these used 26 vCPU-minutes."]}}